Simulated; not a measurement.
{"film": "amorphous In–Ga–Zn oxide (In:Ga:Zn = 2:1:2)", "defect": "one N in place of an O", "series": "N atoms in place of O in amorphous In–Ga–Zn oxide (In:Ga:Zn = 2:1:2), from site to site", "method": "Plane-wave PAW DFT in our DFT code, at the one k-point (¼, ¼, ¼) and at the film's own fixed lattice. r²SCAN found the structures, with the middle of a smooth cutoff at 330 eV in the searches and then at 540 eV. HSE06, DD-PBE0 and HISS are single points at those structures, at 510 eV. DD-PBE0 has 1/ε∞ = 0.265 of exact exchange, by the film's calculated ε∞, and HISS is a double range-separated hybrid. An even number of electrons was relaxed without spin, and then tested for a lower magnetic state in r²SCAN, but not in the hybrids. \"HSE06, relaxed\" is no single point, but has each structure converged again in HSE06. At each charge DFT relaxed starting structures about the site. Where a first round of those gave a form of the wanted sort, with an even number of electrons, a learned potential proposed more. The lowest form of that sort was taken, which needn't be the lowest in the cell. Where hops were searched, it then settled, step by step, into any lower minimum that it reaches with its charge kept, either over less than 0.2 eV or, if that minimum is no hop away, by a way no higher than its lowest hop. The film wasn't annealed about it. At −1 it's the ion N³⁻ at the chosen O's site, or within 2.5 Å of it. At 0 that N has one hole, and at +1 it's bonded to a neighbouring O, wherever the two then lie. A lone N with two holes, or one that is bonded to several O, wasn't searched. A single hole counts as trapped if two atoms have at least 0.45 of its spin in r²SCAN, by Hirshfeld's moments. r²SCAN tends to spread a hole, and to distort the film too little about it. It may find none where a hybrid would, and the hybrids' single points may bind one too weakly. That, or a missed form, would make the correlation energy U too low. A formation energy has the Fermi level at the same method's conduction edge, counts N from ½N₂ and O from ½O₂ at rest, and has Kumagai and Oba's correction for a charge's images. A level (q/q′) is the Fermi level at which those charges' lowest forms tie. Unless they say otherwise, levels are counted from the same method's conduction edge in the perfect cell, with its atoms at rest, so a positive one is in the band. The valence edge is that cell's highest filled level, and a level under it means that the holes would rather be in the band. Two charges' forms may lie at different places, and what is calculated from both then includes the energy of that move. The edges are from a 2×2×2 mesh through Γ. Electrons that spread over more than a quarter of the atoms are the band's, and give no value. Atoms' charges and spins, lengths and harmonic wavenumbers are r²SCAN's, the last with all but the defect's own atoms held. A free energy adds the ideal gases, those atoms' modes and an O₂'s spin states, less the chosen O's three modes for each O of the film that those atoms include or replace, and no other change in the film's vibrations or edges. To see whether the glass itself had relaxed, each of r²SCAN's forms was undone and relaxed, which can miss a gain. A form one hop away wasn't, and may include one. It's the end of a hop that was recorded, and others may end lower. In, Ga and Zn count as bonded to O, F or N within 2.65, 2.35 and 2.5 Å, and to Cl within 0.35 more. Two anions are bonded within 2.1 Å, or 2.3 with Cl. A metal's count of O leaves out an added O₂. Its bond to O is broken or made if it passes that length by 0.15 Å on both sides. Coordinates are in Å from the middle of the defect's anions, or from the O that has most of a lone hole, as are a form's distances to the chosen site and to other forms. The film's change leaves out any atom that is added or taken out, with its bonds.", "film's_making": "The film is modelled by 7 cubic, periodic and stoichiometric cells of 161 atoms, with no surface and no hydrogen of their own. A learned potential cooled each from a melt, at 10 K/ps from 1,900 to 700 K, at no pressure. 1 more of this film's cells was dropped for beginning to crystallise. r²SCAN relaxed the cells to zero pressure, though a cube keeps a shear stress of about 1 GPa, and aged them: it put a vacancy (neutral, and +2) or a proton at each O, or a hydride beside each metal atom, relaxed, undid that and relaxed again, and kept any form that was over 0.04 eV lower with no O–O or metal–metal bond. A wider search can still find lower ones. A sputtered or ALD film isn't made so, and its structure may differ.", "known_errors": "At 30 sites of ten such defects in three compositions, r²SCAN's search was repeated with up to twice the starts and other random shakes. Of their 55 forms, 51 kept their energy within 0.05 eV. The other four differed by 0.3 to 0.5 eV (20 to 35% of r²SCAN's mean gap), two each way, so a search can miss a lower form. In cells four times as large, relaxed again in r²SCAN at the lower cutoff and with no new search, 55 formation energies moved by 0.13 eV, and 39 levels by 0.12 (root mean squares; both about 9% of that gap). Those of charged added O, of two holes and of two trapped electrons moved by up to 0.5. At the same structures, 16 r²SCAN levels differed in VASP by 0.04 eV, and 47 formation energies by 0.08 (root mean squares; 3 and 6% of that gap). From each method's conduction edge, 27 two-electron levels of added O, and of N, F or Cl in an O's place, lay on average 0.60 eV higher in r²SCAN than in the RPA with G₀W₀'s edge, and 0.42 higher in HSE06 (20 and 14% of G₀W₀'s gap). DD-PBE0's and HISS's differed from the RPA's by 2 and 4% of it (root mean squares).", "lab_check": "No energy or level of this defect in an amorphous film was compared with a measurement, so those and their trends with composition are unchecked. In crystals, the enthalpies of making Zn₃N₂, GaN and InN from their metals' oxides and N₂, with O₂ given off, were compared with measured ones, at 298 K and with r²SCAN's harmonic modes. HSE06's were 8% too low (0.39 eV for each N; a root mean square), which misses our bar of 0.2 eV, DD-PBE0's 8%, r²SCAN's 6% and HISS's 3%. HSE06's changes between metals were off by 22% of the measured changes, within our bar of 50%. In crystalline ZnO, the (0/−1) level's depth under the conduction edge was compared with a measured optical threshold. HSE06's was 45% too shallow (0.95 eV), which misses our bar of 0.3 eV, r²SCAN's 72%, DD-PBE0's 30% and HISS's 27%, though a threshold can overstate a level's depth. There HSE06 puts most of the neutral form's hole on N, as is observed. The level's change between oxides is unchecked. HSE06's gap of amorphous InGaZnO₄ is 21% under measured ones, and DD-PBE0's and HISS's are 8 to 9% over.", "cell": {"atoms": "In28 Ga14 Zn28 O91", "side_Å": 12.72, "film's_density_g/cm³": 6.03}, "site": "cell 4, site 117 (In2Zn2), an O that was chosen at random, apart from its cell's others", "that_O_in_the_perfect_film": {"its_metals_(and_how_many_O_each_has)": "Zn at 2.03 Å (4 O), Zn at 2.08 Å (4 O), In at 2.11 Å (5 O), In at 2.25 Å (6 O)", "Bader_charge_e": -1.28, "electron's_potential_energy_over_the_mean_at_O_eV": 0.07, "atoms_within_3.5_Å_of_it_xyz": "O 0.00 0.00 0.00; Zn -1.51 -0.45 1.28; Zn 1.15 0.07 1.73; In -0.45 0.89 -1.86; In 1.42 -1.36 -1.10; O 2.43 -1.25 0.75; O -0.19 -0.82 2.80; O 0.15 -0.93 -2.81; O 2.78 0.42 -1.50; O -2.57 -0.19 -1.89; O -2.33 -2.17 0.77; O -2.56 1.03 1.98; O 0.96 2.40 -2.30"}, "cell's_gap_eV": {"r²SCAN": 1.25, "HSE06": 2.37, "DD-PBE0": 3.21, "HISS": 3.31, "HSE06, relaxed": 2.43}, "calculated_static_permittivity_in_the_correction": 13.2, "charges": [{"charge": "+1", "starting_structures": "33, of which 1 shared their charge with a band, or had no bond to hold it", "it_is": "N bonded to an O", "bonds": ["O–N at 1.478 Å"], "its_anions": [{"atom": "O", "its_metals_(and_how_many_O_each_has)": "Zn at 1.93 Å (4 O)", "Bader_charge_e": -0.82}, {"atom": "N", "its_metals_(and_how_many_O_each_has)": "Zn at 2.03 Å (3 O), In at 2.14 Å (4 O), In at 2.23 Å (5 O)", "Bader_charge_e": -0.83}], "from_the_chosen_site_Å": 0.92, "film's_change": {"furthest_move": "O by 3.01 Å", "move_over_0.5_Å": "5 O and 1 Zn", "bonds_broken": "2 In–O and 2 Zn–O", "bonds_made": "1 In–O and 2 Zn–O"}, "atoms_within_3.5_Å_xyz": "O 0.44 0.49 0.34; N -0.44 -0.49 -0.34; Zn 0.88 -0.52 1.92; Zn -1.80 -1.09 1.04; In 0.83 -2.14 -1.12; In -1.03 -0.08 -2.35; O 2.03 -1.86 0.67; O 2.29 -0.12 -1.94; O -0.60 -1.52 2.70; O -1.33 3.01 0.05; In 0.68 3.35 0.25; In 3.45 -0.44 -0.15", "its_own_atoms'_wavenumbers_cm⁻¹": [798, 584, 495, 452, 275, 220], "highest_filled_Kohn–Sham_level,_where_it's_over_the_valence_edge_and_lies_at_the_defect,_from_the_conduction_edge_eV": {"r²SCAN": -0.27, "HSE06": -1.21, "DD-PBE0": -2.03, "HISS": -2.03, "HSE06, relaxed": -1.07}, "formation_energy_eV": {"r²SCAN": 5.08, "HSE06": 5.29, "DD-PBE0": 5.7, "HISS": 6.07, "HSE06, relaxed": 5.29}, "of_which_the_images'_correction_in_r²SCAN_eV": 0.1, "to_add_for_a_free_energy_eV": {"against": "1 bar of N₂ and 0.2 bar of O₂"}}, {"charge": "0", "starting_structures": "7, of which 2 shared their charge with a band, or had no bond to hold it", "its_anions": [{"atom": "N", "its_metals_(and_how_many_O_each_has)": "Zn at 2.01 Å (3 O), Zn at 2.14 Å (3 O), In at 2.16 Å (4 O), In at 2.29 Å (5 O)", "Bader_charge_e": -1.15, "spin": 0.75}], "atoms_with_at_least_0.1_of_the_hole's_spin": [{"atom": "N", "its_metals_(and_how_many_O_each_has)": "Zn at 2.01 Å (3 O), Zn at 2.14 Å (3 O), In at 2.16 Å (4 O), In at 2.29 Å (5 O)", "Bader_charge_e": -1.15, "spin": 0.75, "is_the_defect's_own_atom": true}], "from_the_chosen_site_Å": 0.04, "film's_change": {"furthest_move": "Zn by 0.11 Å"}, "atoms_within_3.5_Å_xyz": "N 0.00 0.00 0.00; Zn -1.47 -0.39 1.32; Zn 1.20 -0.05 1.77; In -0.48 0.84 -1.92; In 1.47 -1.36 -1.11; O 2.50 -1.30 0.75; O -0.17 -0.86 2.86; O 0.15 -1.00 -2.85; O -2.25 -2.12 0.75; O -2.56 -0.21 -1.93; O 2.83 0.40 -1.50; O -2.57 1.03 2.03; O 0.96 2.33 -2.37", "formation_energy_eV": {"r²SCAN": 4.58, "HSE06": 4.65, "DD-PBE0": 4.66, "HISS": 4.71}}, {"charge": "−1", "starting_structures": "25", "it_is": "a nitride ion", "its_anions": [{"atom": "N", "its_metals_(and_how_many_O_each_has)": "Zn at 1.95 Å (3 O), Zn at 1.96 Å (3 O), In at 2.07 Å (3 O), In at 2.17 Å (5 O)", "Bader_charge_e": -1.49}], "from_the_chosen_site_Å": 0.08, "film's_change": {"furthest_move": "O by 0.60 Å", "move_over_0.5_Å": "1 O and 1 Zn", "bonds_broken": "1 Zn–O"}, "atoms_within_3.5_Å_xyz": "N 0.00 0.00 0.00; Zn 1.09 0.27 1.60; Zn -1.51 -0.46 1.17; In -0.33 0.97 -1.80; In 1.32 -1.36 -1.06; O 2.52 -1.18 0.72; O -0.23 -0.80 2.80; O 0.05 -0.96 -2.88; O 2.79 0.44 -1.63; O -2.81 -0.31 -1.84; O -2.44 -2.22 0.75; O -2.63 0.99 1.94", "its_own_atoms'_wavenumbers_cm⁻¹": [686, 543, 403], "highest_filled_Kohn–Sham_level,_where_it's_over_the_valence_edge_and_lies_at_the_defect,_from_the_conduction_edge_eV": {"r²SCAN": -0.69, "HSE06": -1.61, "DD-PBE0": -2.42, "HISS": -2.37, "HSE06, relaxed": -1.68}, "formation_energy_eV": {"r²SCAN": 4.15, "HSE06": 3.91, "DD-PBE0": 3.57, "HISS": 3.73, "HSE06, relaxed": 3.89}, "of_which_the_images'_correction_in_r²SCAN_eV": 0.1, "to_add_for_a_free_energy_eV": {"against": "1 bar of N₂ and 0.2 bar of O₂", "100 °C": -0.04}}], "between_the_charges'_forms_in_r²SCAN_Å": {"+1 and 0": 0.9, "+1 and −1": 0.9, "0 and −1": 0.1}, "levels_from_the_conduction_edge_eV": {"(+1/−1)": {"r²SCAN": -0.46, "HSE06": -0.69, "DD-PBE0": -1.06, "HISS": -1.17, "HSE06, relaxed": -0.7}, "(+1/0)": {"r²SCAN": -0.5, "HSE06": -0.64, "DD-PBE0": -1.04, "HISS": -1.36}, "(0/−1)": {"r²SCAN": -0.43, "HSE06": -0.74, "DD-PBE0": -1.08, "HISS": -0.98}}, "those_levels_over_the_valence_edge_eV": {"(+1/−1)": {"r²SCAN": 0.79, "HSE06": 1.68, "DD-PBE0": 2.15, "HISS": 2.14, "HSE06, relaxed": 1.73}, "(+1/0)": {"r²SCAN": 0.76, "HSE06": 1.73, "DD-PBE0": 2.18, "HISS": 1.95}, "(0/−1)": {"r²SCAN": 0.83, "HSE06": 1.64, "DD-PBE0": 2.13, "HISS": 2.32}}, "correlation_energy_U,_the_second_electron's_level_less_the_first's_eV": {"r²SCAN": 0.07, "HSE06": -0.1, "DD-PBE0": -0.04, "HISS": 0.38}, "stablest_of_these_charges_at_the_conduction_edge,_before_any_hop": {"r²SCAN": "−1", "HSE06": "−1", "DD-PBE0": "−1", "HISS": "−1", "HSE06, relaxed": "−1"}, "those_methods_agree_on_it": true, "formation_energy_of_this_site's_bare_vacancy,_before_any_settling_elsewhere,_by_charge_eV": {"+2": {"r²SCAN": 2.5, "HSE06": 2.49, "DD-PBE0": 3.19, "HISS": 3.16, "HSE06, relaxed": 2.58}, "0": {"r²SCAN": 3.38, "HSE06": 3.14, "DD-PBE0": 3.18, "HISS": 3.53, "HSE06, relaxed": 3.16}}, "energy_of_filling_it_from_½N₂,_with_electrons_at_the_conduction_edge_eV": {"from charge 0 to −1": {"r²SCAN": 0.78, "HSE06": 0.77, "DD-PBE0": 0.4, "HISS": 0.19, "HSE06, relaxed": 0.73}, "from charge +2 to −1": {"r²SCAN": 1.65, "HSE06": 1.43, "DD-PBE0": 0.39, "HISS": 0.56, "HSE06, relaxed": 1.31}}, "notes": ["At charge +1, in r²SCAN, the highest filled level lies over the conduction edge or within 0.3 eV of it, so in a larger cell the band may take its electrons.", "At charge 0, relaxing in HSE06 led to another structure, with a move of 0.5 Å, so that has no value.", "HSE06's relaxation of the perfect film moved an atom by 0.7 Å, so its formation energies may include a change of the film's own."], "note_on_the_runs": "A run of rough relaxations has up to four, with the time of all and the steps of the longest.", "run_times": ["rough r²SCAN relaxations of a search, in our DFT code, 32 runs (161 atoms): 70 to 1,988 s each on 4 vCPUs (AMD EPYC, Intel Xeon).", "relaxations with a learned potential, and not DFT, 2 runs (161 atoms): 6 s each on one shared H100.", "r²SCAN relaxation and single point, in our DFT code, 5 runs (161 atoms): 128 to 232 s each on 8 vCPUs (AMD EPYC).", "single points in HSE06, DD-PBE0, HISS, with the search for lower states, in our DFT code, 3 runs (161 atoms): 61 to 102 s each on one H100.", "HSE06 relaxation and single point, in our DFT code, 3 runs (161 atoms): 27 to 62 s each on one H100.", "r²SCAN force constants by finite differences, in our DFT code, 3 runs (161 atoms): 171 to 401 s each on 8 vCPUs (AMD EPYC).", "the molecule N₂ in each method, with its modes, in our DFT code (2 atoms): 119 s on 8 vCPUs (AMD EPYC).", "the molecule O₂ in each method, in our DFT code (2 atoms): 48 s on one H200.", "rough r²SCAN relaxations of a search, in our DFT code (161 atoms): 46 s on 8 vCPUs (AMD EPYC).", "r²SCAN relaxation and single point, in our DFT code (161 atoms): 18 s on one H200.", "single points in HSE06, DD-PBE0, HISS, with the search for lower states, in our DFT code (161 atoms): 37 s on one H200.", "HSE06 relaxation and single point, in our DFT code (161 atoms): 30 s on one H200.", "single points in r²SCAN, HSE06, DD-PBE0, HISS, with the search for lower states, in our DFT code (161 atoms): 116 s on one H200.", "single points in HSE06, with the search for lower states, in our DFT code (161 atoms): 42 s on one H200."]}